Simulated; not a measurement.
{"formula": "Y2Rh3Ir2B4", "space_group": "Fmmm", "property": "plasma frequency and Fermi velocity", "method": {"name": "r²SCAN", "program": "The DFT code and BoltzTraP2 26.3.1", "known_error": "In our tests on 28 metals, its plasma frequencies missed the measured ones by 13% in the median and were mostly too high, most of all in the magnets Fe and FeSn, at 1.7 and 2.6 times the measured."}, "notes": ["BoltzTraP2 interpolated the bands from 240 irreducible k-points. The sums over the Fermi surface are at 300 K, without spin–orbit coupling. The plasma frequency is Drude's, unscreened. All electrons are taken to have one mean free path λ, which isn't calculated. Correlations that make electrons heavier are left out."], "values": {"plasma_frequency_eV": 3.04, "rms_fermi_velocity_1e5_m_per_s": 3.67, "resistivity_times_mean_free_path_1e-16_ohm_m2": 21.3, "lowest_plasma_frequency_eV": 2.48, "highest_plasma_frequency_eV": 3.58, "resistivity_times_mean_free_path_along_best_axis_1e-16_ohm_m2": 16.3, "resistivity_times_mean_free_path_along_worst_axis_1e-16_ohm_m2": 31.4}, "structure": {"cell": {"a": 5.444, "b": 9.714, "c": 11.333}, "sites": [["Y", "8i", 0, 0, 0.3585], ["Rh", "4a", 0, 0, 0], ["Rh", "8e", 0.25, 0.25, 0], ["Ir", "8f", 0.25, 0.25, 0.25], ["B", "16m", 0, 0.1548, 0.1336]], "relaxed_in": "r²SCAN", "starting_structure": "a calculated one from the Open Quantum Materials Database"}, "ground_state": {"method": "r²SCAN", "program": "dft", "energy_above_hull_meV_per_atom": 2, "magnetic_order": "none"}, "notes_on_the_results": {"notes": ["The plasma frequency is 3.58 eV along b, 2.96 along c and 2.48 along a, with a root mean square of 3.04. On their own k-mesh, these sums have 0.36 states per eV and atom at the Fermi level.", "The resistivity times λ is 16.3 × 10⁻¹⁶ Ω m² along b, 21.0 along c and 31.4 along a, with a harmonic mean of 21.3."]}, "run_times": {"this_property": ["r²SCAN single point with band energies, 3 runs (11 atoms, 7×7×7 k-mesh): from 11 s (bands at 99 k-points) to 15 s (bands at 320 k-points) on 16 vCPUs (AMD EPYC), summing to 38 s.", "BoltzTraP2, band interpolation and Boltzmann transport, 2 runs (11 atoms, 5 bands): 4 s (99 irreducible k-points) and 4 s (240 irreducible k-points) on 4 vCPUs (AMD EPYC).", "Together these used 11 vCPU-minutes."]}}